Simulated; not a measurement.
{"formula": "Cs2CrS3", "space_group": "Cmce", "property": "magnetic ordering temperature, exchange couplings and magnons", "method": {"name": "r²SCAN+rVV10 fit to collinear orders' energies, with a classical Monte Carlo", "program": "The DFT code and UppASD 6.0.2", "known_error": "On insulators in our tests, it came within a quarter of the measured ordering temperature for 8 of 17, and was mostly too high."}, "notes": ["These values belong to the calculated collinear order, which may well not be the real one, and another order would have others.", "The couplings are from the energies of collinear orders, with the relaxed crystal held. 12 runs were made, in cells of up to 48 atoms. The k-meshes have 12 to 30 points.", "The Curie–Weiss temperature is much rougher than an ordering temperature, and can have the wrong sign where couplings compete.", "A coupling's neighbours are the number of such pairs that an atom of its first site has, on average.", "With the same couplings, quantum spins S would have mean-field and Curie–Weiss temperatures (S + 1)/S times as large as these classical ones.", "For Cr, Mn, Fe and Ni, r²SCAN's couplings are about 1.2 to 2.2 times too strong (judging by Alaei et al., arXiv:2504.15764). Classical spins order too low, which partly hides that in the temperature.", "The remaining notes are on the crystal's structure and ground state.", "Without a U, the gap in r²SCAN+rVV10 of a compound with moments on an open d shell can be several times too narrow.", "r²SCAN+rVV10 can choose the wrong magnetic order, or give one to a crystal that really has none."], "caution": "Some of these results are doubtful; see the notes after them.", "values": {"curie_temperature_K": 10, "mean_field_temperature_K": 20, "curie_weiss_temperature_K": 20, "model_keeps_the_order": true, "magnon_bandwidth_meV": 10, "spin_wave_stiffness_meV_Å2": 17, "exchange_stiffness_pJ_per_m": 0.07, "mean_spins_with_what_they_induce_μB": {"Cr": 2.0}, "chief_couplings": [{"pair": "Cr–Cr", "distance_Å": 4.27, "neighbours": 2, "J_meV": 2.25}, {"pair": "Cr–Cr", "distance_Å": 6.64, "neighbours": 2, "J_meV": 0.1}, {"pair": "Cr–Cr", "distance_Å": 7.0, "neighbours": 2, "J_meV": -0.25}, {"pair": "Cr–Cr", "distance_Å": 7.32, "neighbours": 2, "J_meV": 0.11}, {"pair": "Cr–Cr", "distance_Å": 7.73, "neighbours": 4, "J_meV": 0.1}, {"pair": "Cr–Cr", "distance_Å": 8.09, "neighbours": 2, "J_meV": 0.16}]}, "structure": {"cell": {"a": 6.996, "b": 13.793, "c": 16.177}, "sites": [["Cs", "8f", 0, 0.0676, 0.1445], ["Cs", "8f", 0, 0.132, 0.5689], ["Cr", "8f", 0, 0.2572, 0.3257], ["S", "8e", 0.25, 0.3058, 0.25], ["S", "8f", 0, 0.1053, 0.3522], ["S", "8f", 0, 0.1652, 0.9397]], "relaxed_in": "r²SCAN+rVV10", "starting_structure": "a calculated one from the Alexandria database"}, "ground_state": {"method": "r²SCAN+rVV10", "program": "dft", "energy_above_hull_meV_per_atom": 61, "magnetic_order": "ferromagnetic", "kind_of_order_is_decided_in_this_method": false}, "notes_on_the_results": {"notes": ["They are fitted to E = −Σ J e·e over pairs of unit vectors, so a positive J favours parallel spins. There are 6 couplings, out to 8.1 Å, which take in those of longer bonds. The fit misses the energies by 0.14 meV per spin, where those energies span 5.4 meV per spin. So large a misfit could hide weak couplings that matter, so the results are rough.", "All of one atom's couplings add up to: Cr +5.14 meV.", "In the model this order is stable against every small turn, so no spiral, canting or other order lies lower.", "The magnons are from linear spin-wave theory without anisotropy. Their stiffness is the geometric mean of three principal values that run from 15 to 19 meV Å².", "The remaining notes are on the crystal's structure and ground state.", "Another structure of this formula, one from our own calculations in space group C2/m, lies 59 meV per atom below the crystal.", "The magnetic order is undecided, since the lowest states are too close to rank with confidence."]}, "run_times": {"this_property": ["r²SCAN+rVV10 single point, 12 runs (spin-polarised): from 15 s (24 atoms, 30 k-points) to 74 s (48 atoms, 16 k-points) on 16 vCPUs, summing to 7.4 min.", "UppASD, classical Heisenberg Monte Carlo temperature scan with the model's ground state and spin waves (4 spins and 28 couplings per cell, supercells of some thousands of spins): 17 s on 16 vCPUs (AMD EPYC).", "Together these used 2.0 vCPU-hours."]}}